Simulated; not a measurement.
{"formula": "C9H10ClN3O5Ru", "space_group": "P-1", "property": "orbital make-up of the electronic states", "method": {"name": "r²SCAN+rVV10, with Löwdin's projections of the states", "program": "our DFT code", "known_error": "In our tests on 61 crystals, our DFT code and VASP agreed within 0.05 eV on a centre and 1 point on a share nine times in ten, but another choice of orbitals often changes a share by 10 to 60% of itself, and typically moves a centre by 0.1 eV, or by 0.3 for an early metal's d and 0.7 for a metal's p."}, "notes": ["Our DFT code projects the states on free atoms' orbitals, made orthogonal by Löwdin's method, and our own script averages over energy, so counts and shares are approximate.", "A shell's centre is the mean energy of the middle 80% of its filled states, over all its element's atoms, and its marks are the means around their 10% and 90% points. Its count includes its share of the bonds, so a formally empty shell has one too.", "Energies are from the valence-band top, and states are counted down to −12 eV. A shell may have gaps between its marks, so its centre is a mean and needn't be a level. Weight in a distant band can pull a mark far out, and the centre too.", "The shares of the highest filled and the lowest empty state are means over any states that are degenerate with them. Those within 0.3 eV can differ, since a flatter band nearby can outweigh that state.", "The rest of the states lies in shells that aren't named, such as most elements' outer s, or in no orbital, as between the atoms. Most metals' empty p shells aren't projected on, so their neighbours' counts and shares take in part of that weight.", "The remaining notes are on the crystal's structure and ground state.", "In a crystal of molecules, the gap in r²SCAN+rVV10 was typically 35 to 45% narrower than by G₀W₀ in our tests."], "caution": "Some of these results are doubtful; see the notes after them.", "structure": {"cell": {"a": 6.824, "b": 7.614, "c": 13.694, "alpha": 75.23, "beta": 90.72, "gamma": 65.28}, "sites": [["Ru", "2i", 0.1848, 0.2892, 0.2524], ["C", "2i", 0.0434, 0.7862, 0.4171], ["C", "2i", 0.0691, 0.2926, 0.1285], ["C", "2i", 0.0865, 0.8837, 0.6335], ["C", "2i", 0.1883, 0.561, 0.1874], ["C", "2i", 0.1926, 0.8394, 0.3673], ["C", "2i", 0.2147, 0.6719, 0.6518], ["C", "2i", 0.36, 0.7559, 0.0952], ["C", "2i", 0.4629, 0.1502, 0.2213], ["C", "2i", 0.4374, 0.2876, 0.9554], ["O", "2i", 0.002, 0.2878, 0.0525], ["O", "2i", 0.035, 0.7234, 0.185], ["O", "2i", 0.2396, 0.3601, 0.7172], ["O", "2i", 0.3647, 0.5602, 0.1459], ["O", "2i", 0.367, 0.9315, 0.7997], ["N", "2i", 0.1101, 0.0445, 0.3362], ["N", "2i", 0.1305, 0.0378, 0.584], ["N", "2i", 0.1281, 0.5609, 0.7016], ["H", "2i", 0.0464, 0.641, 0.4509], ["H", "2i", 0.1416, 0.3052, 0.7579], ["H", "2i", 0.2114, 0.8447, 0.041], ["H", "2i", 0.2666, 0.0268, 0.5512], ["H", "2i", 0.3552, 0.8331, 0.153], ["H", "2i", 0.292, 0.3705, 0.8993], ["H", "2i", 0.3505, 0.7443, 0.3518], ["H", "2i", 0.3712, 0.6097, 0.625], ["H", "2i", 0.4309, 0.3746, 1.0084], ["H", "2i", 0.4351, 0.1467, 0.998], ["Cl", "2i", 0.3355, 0.2793, 0.419]], "relaxed_in": "r²SCAN+rVV10", "starting_structure": "a measured one from the Crystallography Open Database"}, "values": {"filled_shells": {"Ru 4d": {"electrons_per_atom": 6.9, "centre_eV": -2.5, "lower_mark_eV": -7.1, "upper_mark_eV": -0.7}, "C 2p": {"electrons_per_atom": 2.5, "centre_eV": -5.44, "lower_mark_eV": -9.4, "upper_mark_eV": -1.6}, "O 2p": {"electrons_per_atom": 4.5, "centre_eV": -5.16, "lower_mark_eV": -8.9, "upper_mark_eV": -1.4}, "N 2p": {"electrons_per_atom": 3.5, "centre_eV": -5.77, "lower_mark_eV": -10.4, "upper_mark_eV": -1.8}, "H 1s": {"electrons_per_atom": 0.7, "centre_eV": -6.24, "lower_mark_eV": -10.8, "upper_mark_eV": -2.8}, "Cl 3p": {"electrons_per_atom": 5.6, "centre_eV": -1.91, "lower_mark_eV": -3.0, "upper_mark_eV": -0.8}}, "shares_within_0.3_eV_of_the_valence_band_top_percent": {"C 2p": 54, "N 2p": 19, "O 2p": 18, "Ru 4d": 6, "Cl 3p": 1, "the rest": 1}, "shares_within_0.3_eV_of_the_conduction_band_bottom_percent": {"N 2p": 42, "C 2p": 39, "O 2p": 10, "Cl 3p": 2, "Ru 4d": 2, "the rest": 5}, "shares_of_the_highest_filled_state_percent": {"C 2p": 48, "O 2p": 24, "N 2p": 23, "Ru 4d": 4, "the rest": 1}, "shares_of_the_lowest_empty_state_percent": {"N 2p": 43, "C 2p": 38, "O 2p": 10, "Cl 3p": 2, "Ru 4d": 2, "the rest": 5}}, "ground_state": {"method": "r²SCAN+rVV10", "program": "our DFT code", "energy_above_hull_meV_per_atom": 245, "magnetic_order": "none"}, "notes_on_the_results": {"notes": ["What a shell has below the lowest energy that is counted, as in the 2s bands of N, O and F, is left out, so its count can be short. That limit may run through a band here, so the marks and centres of N 2p and H 1s may depend on it."]}, "run_times": {"this_property": ["Our DFT code, r²SCAN+rVV10 single point with density of states (58 atoms, 48 k-points, 405-point k-mesh for the density of states): 3.8 min on 16 vCPUs (Intel Xeon)."]}}